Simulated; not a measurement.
{"formula": "Ba3Ga2Si3", "space_group": "Cmcm", "property": "electric field gradients and quadrupole couplings", "method": {"name": "r²SCAN", "program": "dft", "known_error": "In our tests on 74 crystals, 83 quadrupole couplings of various elements lay typically 10% from the measured ones, and within 25% four times in five, though small ones can be far off."}, "notes": ["The gradients are for atoms at rest. Vzz is the tensor's principal value of largest size. A coupling is the size of eQVzz/h, for the isotope's tabulated quadrupole moment Q (Stone, IAEA, INDC(NDS)-0833, 2021). A site's number counts its element's sites in the structure's order."], "caution": "Some of these results are doubtful; see the notes after them.", "structure": {"cell": {"a": 4.592, "b": 12.795, "c": 15.102}, "sites": [["Ba", "4c", 0, 0.1446, 0.25], ["Ba", "8f", 0, 0.4288, 0.1027], ["Ga", "8f", 0, 0.2668, 0.5994], ["Si", "4c", 0, 0.8361, 0.25], ["Si", "8f", 0, 0.164, 0.043]], "relaxed_in": "r²SCAN", "starting_structure": "a calculated one from the Alexandria database"}, "values": {"sites": {"Ba1": {"Vzz_1e21_V_per_m2": -8.45, "asymmetry": 0.29, "isotope": "137Ba", "quadrupole_coupling_size_MHz": 48.2, "highest_NQR_line_MHz": 24.4}, "Ba2": {"Vzz_1e21_V_per_m2": 6.61, "asymmetry": 0.82, "isotope": "137Ba", "quadrupole_coupling_size_MHz": 37.7, "highest_NQR_line_MHz": 20.9}, "Ga": {"Vzz_1e21_V_per_m2": 2.19, "asymmetry": 0.93, "Vzz_axis": "at 78° to its shortest bond (to Si)", "isotope": "69Ga", "quadrupole_coupling_size_MHz": 9.07, "highest_NQR_line_MHz": 5.14}, "Si1": {"Vzz_1e21_V_per_m2": -4.75, "asymmetry": 0.25}, "Si2": {"Vzz_1e21_V_per_m2": -3.09, "asymmetry": 0.98}}}, "ground_state": {"method": "r²SCAN", "program": "dft", "energy_above_hull_meV_per_atom": 102, "magnetic_order": "none"}, "notes_on_the_results": {"notes": ["By Löwdin's projections, Ga's p orbital along the axis of Vzz holds 0.72 electrons, and the two across it 0.71 each on average. These counts move charge from anions to cations, so they compare only between sites with like neighbours, and to about 0.03 electron. In our tests an imbalance of under 0.2 electron followed the gradient poorly.", "At Ba1, Ba2, Si1 and Si2, a coarser mesh of k-points may change the gradient by up to a quarter, or by 0.04 × 10²¹ V/m² where it is small.", "Where the asymmetry is near 1, Vzz's sign and axis say little."]}, "run_times": {"this_property": ["r²SCAN single point with electric field gradients, 2 runs (16 atoms): 9 s (192 k-points) and 12 s (450 k-points) on 16 vCPUs.", "r²SCAN single point (16 atoms, 192 k-points): 24 s on 16 vCPUs (Intel Xeon).", "Together these used 12 vCPU-minutes."]}}